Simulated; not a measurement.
{"formula": "ZrCo5B2", "space_group": "Immm", "property": "electric field gradients and quadrupole couplings", "method": {"name": "r²SCAN", "program": "dft", "known_error": "In our tests on 74 crystals, none a known magnet or with a U, 83 quadrupole couplings lay typically 10% from the measured ones, but small ones can be far off, and in four salts with nearly degenerate d orbitals Fe's Mössbauer splittings were mostly 1.6 to 3 times too large."}, "notes": ["The gradients are for atoms at rest. Vzz is the tensor's principal value of largest size. A coupling is the size of eQVzz/h, for the isotope's tabulated quadrupole moment Q (Stone, IAEA, INDC(NDS)-0833, 2021). A site's number counts its element's sites in the structure's order.", "The gradients are those of the magnetic state, whose order, uneven filling of the orbitals or slight distortion can give a site a gradient or an asymmetry that the structure's symmetry forbids. Where it makes a site's atoms differ, the largest is given. An NQR line leaves out the hyperfine field of that order, which would split it.", "The remaining notes are on the crystal's structure and ground state.", "r²SCAN puts the magnetic metals Cr, Fe and Co too low in energy beside many of their compounds, so one that has been made can seem unstable, most of all where that element is among its competing phases.", "r²SCAN can give a metal moments that are too large, or that the real one lacks, and can choose the wrong order."], "caution": "Some of these results are doubtful; see the notes after them.", "structure": {"cell": {"a": 3.191, "b": 6.398, "c": 8.303}, "sites": [["Zr", "2a", 0, 0, 0], ["Co", "2d", 0.5, 0, 0.5], ["Co", "8l", 0, 0.1903, 0.3457], ["B", "4j", 0.5, 0, 0.2496]], "relaxed_in": "r²SCAN", "starting_structure": "a calculated one from the Alexandria database"}, "values": {"sites": {"Zr": {"Vzz_1e21_V_per_m2": -3.18, "asymmetry": 0.19, "isotope": "91Zr", "quadrupole_coupling_size_MHz": 13.5, "highest_NQR_line_MHz": 4.03}, "Co1": {"Vzz_1e21_V_per_m2": -9.76, "asymmetry": 0.51, "isotope": "59Co", "quadrupole_coupling_size_MHz": 99.1, "highest_NQR_line_MHz": 20.7}, "Co2": {"Vzz_1e21_V_per_m2": 5.28, "asymmetry": 0.92, "isotope": "59Co", "quadrupole_coupling_size_MHz": 53.7, "highest_NQR_line_MHz": 10.5}, "B": {"Vzz_1e21_V_per_m2": 0.45, "asymmetry": 0.09, "Vzz_axis": "along a", "isotope": "11B", "quadrupole_coupling_size_MHz": 0.444, "highest_NQR_line_MHz": 0.222}}}, "ground_state": {"method": "r²SCAN", "program": "dft", "energy_above_hull_meV_per_atom": 157, "magnetic_order": "ferromagnetic"}, "notes_on_the_results": {"notes": ["By Löwdin's projections, B's p orbital along the axis of Vzz holds 0.91 electrons, and the two across it 1.00 each on average. These counts move charge from anions to cations, so they compare only between sites with like neighbours, and to about 0.03 electron. In our tests an imbalance of under 0.2 electron followed the gradient poorly.", "At Zr, Co1 and Co2, a coarser mesh of k-points may change the gradient by up to a quarter, or by 0.04 × 10²¹ V/m² where it is small.", "Where the asymmetry is near 1, Vzz's sign and axis say little."]}, "run_times": {"this_property": ["r²SCAN single point with electric field gradients, 2 runs (8 atoms, spin-polarised): 80 s (2,304 k-points) and 2.4 min (5,120 k-points) on 16 vCPUs (Intel Xeon).", "r²SCAN single point (8 atoms, 1,152 k-points, spin-polarised): 68 s on 16 vCPUs (Intel Xeon).", "Together these used 78 vCPU-minutes."]}}